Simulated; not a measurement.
{"formula": "Pd6Zn5In", "space_group": "Cmmm", "property": "optical response and colour of a metal", "method": {"name": "r²SCAN", "program": "dft", "known_error": "In our tests on 21 metals, its reflectance near 633 nm missed the measured one by 4 percentage points in the median, but by 19 to 28 in copper, TiN and AuAl₂, and in an earlier test by 38 in VN."}, "notes": ["The spectrum is that of independent particles, without local fields or spin–orbit coupling. The free electrons' damping isn't calculated, but taken as 0.1 eV. The transitions between bands are smeared by 0.1 eV, and their lifetimes, which would smooth peaks and dips, are left out.", "A reflectance is a flat surface's at normal incidence, and the colour is that of its mirror reflection in daylight. They and ε are means over polarisations. The film is free-standing and has that mean ε, and the sunlight is AM1.5G. The sphere is far smaller than the wavelength, and a value for a range is a mean over photon energy.", "The lowest plasmon is taken as the first energy at which ε₁ rises through zero with an ε₂ under 2, or under 5 if that zero is sharp."], "values": {"unscreened_plasma_energy_of_free_electrons_eV": 7.0, "least_unscreened_plasma_energy_over_polarisations_eV": 6.12, "polarisation_of_plasmon_and_onset": "along c", "lowest_plasmon_eV": null, "interband_onset_eV": null, "reflectance_percent": {"450 nm": 44, "550 nm": 54, "633 nm": 63, "650 nm": 65}, "permittivity_at_633_nm": {"ε1": -7.2, "ε2": 8.8}, "interband_ε2": {"0.5 eV": 24, "0.75 eV": 21, "1 eV": 19, "1.25 eV": 13, "1.5 eV": 10, "2 eV": 8.2, "3 eV": 8.7, "5 eV": 7.8}, "plasmonic_quality_−ε1/ε2_at_633_nm": 0.82, "colour_CIELAB": {"L*": 79, "a*": 3, "b*": 10, "C*": 11}, "sunlight_absorbed_by_an_opaque_piece_percent": 32, "daylight_through_a_10_nm_film_percent": 43, "width_of_hyperbolic_range_eV": 0.0, "absorption_of_a_small_sphere_in_water_um2_per_um3": {"400 to 700 nm": 26, "700 to 1350 nm": 4.9}, "mean_interband_ε2_from_800_to_2500_nm": 17}, "structure": {"cell": {"a": 4.082, "b": 12.293, "c": 6.951}, "sites": [["Pd", "4k", 0, 0, 0.2362], ["Pd", "8n", 0, 0.3314, 0.2418], ["Zn", "2b", 0.5, 0, 0], ["Zn", "4i", 0, 0.1669, 0], ["Zn", "4j", 0, 0.1723, 0.5], ["In", "2c", 0.5, 0, 0.5]], "relaxed_in": "r²SCAN", "starting_structure": "a calculated one from the Alexandria database"}, "ground_state": {"method": "r²SCAN", "program": "dft", "energy_above_hull_meV_per_atom": 17, "magnetic_order": "none"}, "notes_on_the_results": {"notes": ["The free electrons' plasma energy is 7.00 eV (6.1 along a, 6.1 along b and 8.5 along c). The plasmon is given for light polarised along c, where the crystal conducts best. That polarisation's ε₁ first rises through zero at 7.32 eV, but with an ε₂ of 3.7 that is too damped to count as a plasmon. With such a loss a zero counts only if its width is under a fifth of its energy, and this one's width is more than that energy. That polarisation has no plasmon up to 24 eV.", "Up to 8 eV, the mean ε₂ of the transitions between bands has a local peak of 7.8 at 5.0 eV. For light polarised along c, the ε₂ of the transitions between bands is already over 1 at 0.3 eV, the lowest energy that is looked at, so no onset is given.", "At 633 nm, by axis, ε is −4.4 + 11i along a, −4.5 + 10i along b and −13 + 5.4i along c. Depending on the polarisation, it reflects 54% along a, 54% along b and 82% along c, a contrast of 28 points.", "The absorption of a small sphere of it in water has no strong, clear peak between 0.5 and 5 eV, but rises to 55 μm² per μm³ by 5 eV. The sphere's plasmon needs ε₁ near −3.5 and a small ε₂.", "From 3.43 eV to 5.18 eV, ε₁ is negative for one polarisation and positive for another, and that is the widest of several such stretches. But to count as hyperbolic it has to be larger in size than ε₂ in both, and no such range is 0.05 eV wide. Within that stretch it comes nearest at 4.41 eV, where ε is 1.3 + 6.5i along a, 1.3 + 6.5i along b and −1.2 + 6.0i along c."]}, "run_times": {"this_property": ["r²SCAN single point with independent-particle optics (12 atoms, 384 k-points, 177 bands, k·p interpolation between the k-points): 5.6 min on 4 vCPUs (AMD EPYC)."]}}